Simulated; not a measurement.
{"formula": "Ti2VC2", "space_group": "C2/m", "property": "relaxed structure and formation energy", "method": {"name": "r²SCAN", "program": "dft", "known_error": "On magnetic metals in our tests, it missed measured formation enthalpies by 0.08 eV per atom and volumes by 2% on average. Its competing phases and elements may have used any of our builds. Put on one zero, their energies agreed within 0.13 meV per atom in nine of ten, but about one magnetic run in fifty ended in another state."}, "notes": ["A learned potential took the relaxation's first steps, and DFT finished it. No distortion of lower symmetry was looked for, except any that an order of spins or orbitals brings, so the crystal may be unstable against one.", "The hull is built from a list of measured and predicted phases of these elements, in the same method. Most of those were relaxed by a learned potential and then loosely by DFT, which in a few left the potential's cell as it was.", "In our tests the cohesive energies of 22 transition metals missed by 0.4 eV per atom on average, and a compound carries its elements' errors in proportion.", "The states at the Fermi level are averaged over about 0.1 eV.", "A label such as Ti1 counts that element's sites, in the structure's order.", "The formation energy is relative to ω-Ti (lower in r²SCAN than its usual form), bcc V and graphite.", "Our list of phases has no other structure of this formula, so none was compared.", "r²SCAN can give a metal moments that are too large, or that the real one lacks, and can choose the wrong order."], "structure": {"cell": {"a": 9.592, "b": 4.34, "c": 5.967, "beta": 111.72}, "sites": [["Ti", "4i", 0.0139, 0, 0.2474], ["Ti", "4i", 0.3329, 0, 0.9169], ["V", "4i", 0.3473, 0, 0.4033], ["C", "4i", 0.1699, 0, 0.0881], ["C", "4i", 0.4958, 0, 0.7401]], "relaxed_in": "r²SCAN", "before_relaxation": {"source": "a calculated one from the Alexandria database", "space_group": "C2/m", "cell": {"a": 9.602, "b": 4.332, "c": 5.999, "beta": 111.33}, "sites": [["Ti", "4i", 0.0121, 0, 0.2448], ["Ti", "4i", 0.3335, 0, 0.9193], ["V", "4i", 0.3469, 0, 0.4047], ["C", "4i", 0.1702, 0, 0.0889], ["C", "4i", 0.4956, 0, 0.7395]]}}, "values": {"formation_energy_eV_per_atom": -0.763, "energy_above_hull_meV_per_atom": 73, "cohesive_energy_eV_per_atom": 6.62, "band_gap_eV": 0.0, "states_at_fermi_level_per_eV_per_atom": 0.37, "unenhanced_sommerfeld_coefficient_mJ_per_K2_per_mol_of_atoms": 0.86, "density_g_per_cm3": 4.91, "volume_Å3_per_atom": 11.54, "magnetic_order": "antiferromagnetic", "kind_of_order_is_decided_in_this_method": true, "net_moment_μB_per_formula_unit": 0.0, "dimensions_of_bonding": 3, "is_polar": false, "nearest_neighbours_Å": {"V–C": 1.99, "Ti–C": 2.05}, "neighbours": {"Ti1": "4 C (1 at 2.05, 1 at 2.12 and 2 at 2.17 Å), 7 Ti at 2.86 to 3.12 Å and 5 V (2 at 2.96, 1 at 2.98 and 2 at 3.04 Å)", "Ti2": "5 C at 2.10 to 2.19 Å, 4 V (1 at 2.85, 2 at 2.98 and 1 at 3.12 Å) and 8 Ti at 2.98 to 3.10 Å", "V": "3 C (2 at 1.99 and 1 at 2.02 Å), 3 V (1 at 2.72 and 2 at 3.33 Å) and 9 Ti at 2.85 to 3.12 Å", "C1": "1 V at 2.02 Å and 5 Ti at 2.05 to 2.17 Å", "C2": "2 V at 1.99 Å and 4 Ti (1 at 2.10, 2 at 2.17 and 1 at 2.19 Å)"}, "lowest_mixture_of_other_formulas": [{"formula": "Ti6C5", "space_group": "C2/m", "share_of_atoms": 0.733, "formation_energy_eV_per_atom": -0.984, "structure_is_from": "Alexandria"}, {"formula": "V2C", "space_group": "Pnma", "share_of_atoms": 0.2, "formation_energy_eV_per_atom": -0.572, "structure_is_by_analogy": true}, {"formula": "V", "share_of_atoms": 0.067}], "energy_above_that_mixture_meV_per_atom": 73}, "notes_on_the_results": {"notes": ["Through its 4 C, Ti1 shares edges with 5 Ti, and corners with 4 Ti (Ti–C–Ti 93 to 179°) and 6 V. Through its 5 C, Ti2 shares edges with 7 Ti and 1 V, and corners with 4 Ti (Ti–C–Ti 93 to 179°) and 5 V. Through its 3 C, V shares edges with 1 Ti and 1 V, and corners with 11 Ti.", "The V₂C in the mixture lies 9 meV per atom below a measured form, which is in space group Pbcn (COD 1533881)."]}, "run_times": {"relaxation_and_ground_state": ["The learned potential PET-OMat, first guess at the structure, which DFT may not use (10 atoms): 8 s on 4 vCPUs (AMD EPYC).", "r²SCAN single point, 7 runs: from 12 s (10 atoms, 100 k-points, spin-polarised) to 69 s (10 atoms, 880 k-points, spin-polarised) on 4 vCPUs, summing to 3.4 min.", "r²SCAN single point, 6 runs (spin-polarised): from 5 s (10 atoms, 288 k-points, light settings) to 17 s (20 atoms, 480 k-points) on 16 vCPUs, summing to 62 s.", "r²SCAN single point (10 atoms, 960 k-points, spin-polarised): 3 s on one H100 GPU.", "r²SCAN relaxation, 2 runs (spin-polarised, 5 steps): 14 s (10 atoms, 384 k-points) and 15 s (20 atoms, 180 k-points) on 16 vCPUs (AMD EPYC).", "r²SCAN single point, 3 runs (20 atoms, 144 k-points, spin-polarised, light settings): 2.7 to 17 min each on 4 vCPUs, summing to 25 min.", "r²SCAN single point (20 atoms, 144 k-points, spin-polarised, light settings): 61 s on 16 vCPUs (Intel Xeon 6975P-C).", "r²SCAN single point with band energies (20 atoms, 480 k-points, bands at 294 k-points, spin-polarised): 5 s on one H100 GPU.", "Together these used 2.6 vCPU-hours and 8 s of an H100."]}}